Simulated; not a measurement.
{"formula": "Ti3NbGa2N2", "space_group": "P3m1", "property": "plasma frequency and Fermi velocity", "method": {"name": "r²SCAN", "program": "The DFT code and BoltzTraP2 26.3.1", "known_error": "In our tests on 28 metals, its plasma frequencies missed the measured ones by 13% in the median and were mostly too high, most of all in the magnets Fe and FeSn, at 1.7 and 2.6 times the measured."}, "notes": ["BoltzTraP2 interpolated the bands from 589 irreducible k-points. The sums over the Fermi surface are at 300 K, without spin–orbit coupling. The plasma frequency is Drude's, unscreened. All electrons are taken to have one mean free path λ, which isn't calculated. Correlations that make electrons heavier are left out."], "values": {"plasma_frequency_eV": 3.58, "rms_fermi_velocity_1e5_m_per_s": 3.67, "resistivity_times_mean_free_path_1e-16_ohm_m2": 15.0, "lowest_plasma_frequency_eV": 2.36, "highest_plasma_frequency_eV": 4.06, "resistivity_times_mean_free_path_along_best_axis_1e-16_ohm_m2": 12.1, "resistivity_times_mean_free_path_along_worst_axis_1e-16_ohm_m2": 28.7}, "structure": {"cell": {"a": 3.011, "c": 13.424}, "sites": [["Ti", "1a", 0, 0, 0], ["Ti", "1a", 0, 0, 0.3214], ["Ti", "1b", "1/3", "2/3", 0.493], ["Nb", "1b", "1/3", "2/3", 0.8193], ["Ga", "1a", 0, 0, 0.6536], ["Ga", "1b", "1/3", "2/3", 0.1606], ["N", "1c", "2/3", "1/3", 0.4068], ["N", "1c", "2/3", "1/3", 0.9187]], "relaxed_in": "r²SCAN", "starting_structure": "a calculated one from the Open Quantum Materials Database"}, "ground_state": {"method": "r²SCAN", "program": "dft", "energy_above_hull_meV_per_atom": 63, "magnetic_order": "none"}, "notes_on_the_results": {"notes": ["The plasma frequency is 4.06 eV in the ab plane and 2.36 along c, with a root mean square of 3.58. On their own k-mesh, these sums have 0.48 states per eV and atom at the Fermi level.", "The resistivity times λ is 12.1 × 10⁻¹⁶ Ω m² in the ab plane and 28.7 along c, with a harmonic mean of 15.0."]}, "run_times": {"this_property": ["r²SCAN single point with band energies (8 atoms, 441 k-points, bands at 100 k-points): 19 s on 4 vCPUs (AMD EPYC).", "r²SCAN single point with band energies, 4 runs (8 atoms, 441 k-points): from 11 s (bands at 236 k-points) to 17 s (bands at 589 k-points) on 16 vCPUs (AMD EPYC), summing to 55 s.", "BoltzTraP2, band interpolation and Boltzmann transport, 3 runs (8 atoms, 6 bands): from 5 s (100 irreducible k-points) to 6 s (589 irreducible k-points) on 4 vCPUs (AMD EPYC), summing to 16 s.", "Together these used 17 vCPU-minutes."]}}